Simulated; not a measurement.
{"title": "GeCl₃* + H* → GeCl₂* + HCl(g), at the two atoms of one dimer (Ge–GeCl₃ and Ge–H) on otherwise H-covered Ge(001)-2×1", "sort": "elimination from an adsorbed fragment", "process": "epitaxy on Ge from the vapour, or its doping, pretreatment or contamination", "equation": "GeCl₃* + H* → GeCl₂* + HCl(g)", "surface": "H-covered Ge(001)-2×1: rows of dimers, eight to a cell. Each dangling bond bears H, except at the reacting site. The site is the two atoms of one dimer (Ge and Ge), of which the first bears GeCl₃ and the second H. In the equation, * marks a group on the surface.", "series": [{"series": "elimination from an adsorbed fragment, as the reaction changes (crystal: Ge; face: (001)-2×1; cover of the other sites: H; site: the two atoms of one dimer)", "what_changes": "the reaction", "here": "GeCl₃* + H* → GeCl₂* + HCl(g), at the two atoms of one dimer (Ge–GeCl₃ and Ge–H)"}, {"series": "elimination from an adsorbed fragment, as the crystal changes (reaction: GeCl₃* + H* → GeCl₂* + HCl(g); face: (001)-2×1; cover of the other sites: H; site: the two atoms of one dimer)", "what_changes": "the crystal", "here": "Ge, at the two atoms of one dimer (Ge–GeCl₃ and Ge–H)"}, {"series": "elimination from an adsorbed fragment, as the face changes (reaction: GeCl₃* + H* → GeCl₂* + HCl(g); crystal: Ge; cover of the other sites: H)", "what_changes": "the face", "here": "(001)-2×1, at the two atoms of one dimer (Ge–GeCl₃ and Ge–H)"}, {"series": "elimination from an adsorbed fragment, as the site changes (reaction: GeCl₃* + H* → GeCl₂* + HCl(g); crystal: Ge; face: (001)-2×1; cover of the other sites: H)", "what_changes": "the site", "here": "at the two atoms of one dimer (Ge–GeCl₃ and Ge–H)"}], "method": {"slab": "The slab has 7 atomic layers, and was built at the bulk's r²SCAN+rVV10 lattice constants. Its lowest two layers are held, as is the underside's ending of H. The top's reconstruction and cover were chosen, and weren't tested against others. For this record DFT relaxed all but the 64 held atoms of the slab's 163 (Ge₁₁₃H₄₇Cl₃), in a periodic cell of 16.00 by 16.00 Å at 90° (2.56 nm²) that is 25 Å high.", "dft": "Plane-wave PAW DFT in our DFT code, with a cutoff of 510 eV (around which the plane waves fade out), the single k-point (0.25, 0.25), Gaussian smearing of 0.02 eV and a dipole correction. Each gas is one molecule in a box, at the same cutoff. Structures were converged on r²SCAN+rVV10's own forces, to 0.03 eV/Å unless a doubt says otherwise, by our optimiser, in which a learned potential only chooses the next point. Each energy is then a single point with a search for lower electronic states, magnetic ones included. The values in HSE06-D3(BJ), rev-vdW-DF2 and RPBE are such single points on r²SCAN+rVV10's structures, and not those methods' own minima or saddles. RPBE has no dispersion term, so can put a state that dispersion binds, as it does a large adsorbed molecule, far too high. The values on a finer k-mesh are single points on the same structures. VASP 6.6.1 repeated r²SCAN+rVV10's single points, with its own PAW datasets and a cutoff of 600 eV.", "search": "Paths were searched with the potential PET-MAD (PET-MAD-S 1.6, learned from r²SCAN without spin), with D3(BJ) added. From 6 choices of reacting atoms it relaxed 97 poses with the bonds half made, tried to climb from 7 of them to saddles, and drove the bonds from 10 other starts, and found 12 paths, repeats included. The choices were of these sorts: the group's Cl leaves with the other site's H; the group's Cl leaves with the other site's H, and its Ge atom bonds to that site. 2 of the lowest paths were then tried in DFT. The record gives one that runs downhill from the gas if there is one, and otherwise the lowest, preferring those without side reactions. A lower path, or another reaction altogether, may exist.", "clusters": "A value “on a cluster” is the slab's in HSE06-D3(BJ), plus the named method's less HSE06-D3(BJ)'s on H9Cl3Ge5, which is cut from each structure around the reacting atoms, with H on its 8 cut bonds. A gas is its own cluster. Those runs are our DFT code's, all-electron and scalar-relativistic, with the functionals in x2c-TZVPPall with added diffuse functions, and with no counterpoise correction. CCSD(T) is on restricted Hartree–Fock orbitals, with a frozen core and frozen natural orbitals, in x2c-TZVPPall, and MP2 adds the step to x2c-QZVPPall with diffuse functions, without extrapolating. Whatever the cluster leaves out, such as most of a molecule's binding by dispersion, stays the hybrid's. As a test of the cut, the change from r²SCAN+rVV10 to HSE06-D3(BJ) in the reaction energy differs by 0.04 eV between cluster and slab, or 2% of that value.", "zero_point_terms": "They are harmonic, from the vibrations of 9 atoms at and around the reacting bonds, with all the others held. Each is for r²SCAN+rVV10's own states, and needn't suit a method whose value is between others."}, "known_errors": ["This sort of step hasn't been checked against measurements. Where 17 of our saddles' energies from the gas were set against experiments, mostly for small molecules on silicon and metals, r²SCAN+rVV10 was off by 0.38 eV on average (70% of their mean size), and too low in 16. On the same structures the error was 0.30 eV (55%) in rev-vdW-DF2, 0.28 eV (51%) in RPBE.", "In 94 random steps of this kind, a second search with two to four times the tries found a path more than 0.1 eV lower, or one with no barrier, in 6, where barriers averaged 1.0 eV. Six slower ones hadn't ended, and neither search can find a mechanism that wasn't among its routes.", "On our structures, mostly of non-metals, VASP's single points repeated 133 of r²SCAN+rVV10's barriers to 0.008 eV on average (1% of their mean size), and 159 reaction energies to 0.012 eV (1%). A finer k-mesh moved such values by under 0.01 eV on average (under 1%), and by 0.17 eV at most.", "Energies are electronic ones, extrapolated to no smearing, with no zero-point, thermal or entropy terms and no spin–orbit coupling. They hold for this slab and coverage, and the slab's size wasn't varied for this case."], "doubts": ["Some of these results are doubtful; see the notes after them."], "reacting_bonds": {"site_and_mechanism": "the group's Cl leaves with the other site's H", "bonds_to_form": ["Cl162–H159"], "bonds_to_break": ["Ge160–Cl162", "Ge12–H159"]}, "outcome": "No saddle was found. The atoms were dragged into the product's bonding, and fell out of it when they were let go. So as far as it was followed, the step needs only the rise to the products apart. The rest of the way to the gas wasn't calculated.", "values": [{"quantity": "rise with no saddle", "definition": "The energy of the products apart less that of the surface before the step. r²SCAN+rVV10 found no saddle on the way. The other methods didn't test for one.", "eV": {"r²SCAN+rVV10": 2.43, "CCSD(T) on a cluster": 2.46, "HSE06-D3(BJ)": 2.4, "rev-vdW-DF2": 1.87, "RPBE": 1.71, "ωB97M-V on a cluster": 2.42, "r²SCAN+rVV10 on a finer k-mesh": 2.43, "r²SCAN+rVV10 in VASP": 2.41}, "agreement": "The slab's 3 methods with dispersion span 0.56 eV, or 23% of r²SCAN+rVV10's value.", "zero_point_term_to_add_eV": {"r²SCAN+rVV10": -0.07}}, {"quantity": "reaction energy", "definition": "The energy of the products apart less that of the surface before the step. It's negative where the step releases energy. The surface after was relaxed from this path's end, and may not be in its lowest form.", "eV": {"r²SCAN+rVV10": 2.43, "CCSD(T) on a cluster": 2.46, "HSE06-D3(BJ)": 2.4, "rev-vdW-DF2": 1.87, "RPBE": 1.71, "ωB97M-V on a cluster": 2.42, "r²SCAN+rVV10 on a finer k-mesh": 2.43, "r²SCAN+rVV10 in VASP": 2.41}, "agreement": "The slab's 3 methods with dispersion agree on the sign, and span 0.56 eV, or 23% of r²SCAN+rVV10's value. RPBE, without dispersion, has the same sign as r²SCAN+rVV10.", "zero_point_term_to_add_eV": {"r²SCAN+rVV10": -0.07}}, {"quantity": "reaction energy to the lowest product found"}], "states": {"about": "All of these are r²SCAN+rVV10's, unless a key names another method. An atom's number is its place in the cell, and a bonded neighbour is any atom within about 1.3 times the sum of the covalent radii, which at a saddle can be a mere contact. Energies count from the surface before the step, with any arriving gas far away. Stiff vibrations are the harmonic ones above 1300 cm⁻¹, of the atoms around the reacting bonds alone. Bader's charges are left out where their basins were doubtful, and on a slab with covalent bonds between like atoms, where their signs can mislead. Löwdin's are on another scale, and are too positive by the electrons that their orbitals miss, as their mean shows. A slab's gap and edges are those of the whole thin slab at its k-points, surface states and underside included, so they aren't the material's own. Those points omit Γ, so they can overstate even the slab's gap, and serve only to compare states. Where a molecule has no bound empty level, its LUMO is a state of its box. The dipole is the whole cell's, and is positive where its positive end is on top.", "in_order": [{"state": "the surface before the step", "is": "a minimum", "energy_eV": 0.0, "lengths_Å": {"Cl162–H159": 3.78, "Ge160–Cl162": 2.15, "Ge12–H159": 1.54}, "stiff_vibrations_per_cm": [2065], "bonded_neighbours_Å": {"Ge12": "H159 1.54, Ge28 2.45, Ge24 2.45, Ge11 2.50", "H159": "Ge12 1.54", "Ge160": "Cl162 2.15, Cl161 2.17, Cl163 2.17, Ge11 2.44", "Cl162": "Ge160 2.15"}, "loewdin_charges_e": {"Ge12": 0.11, "H159": -0.01, "Ge160": 0.78, "Cl162": -0.23, "mean of all atoms": 0.03}, "gap_eV": {"r²SCAN+rVV10": 1.77, "HSE06-D3(BJ)": 2.16}, "band_edges_from_the_vacuum_eV": {"r²SCAN+rVV10": {"highest_filled": -5.42, "lowest_empty": -3.65}, "HSE06-D3(BJ)": {"highest_filled": -5.6, "lowest_empty": -3.43}}, "dipole_e_Å": -0.24}, {"state": "the path's start", "is": "a minimum", "energy_eV": 0.0, "lengths_Å": {"Cl162–H159": 3.78, "Ge160–Cl162": 2.15, "Ge12–H159": 1.54}}, {"state": "the path's end", "is": "no minimum, but the point to which the atoms were dragged", "energy_eV": 2.28, "lengths_Å": {"Cl162–H159": 1.28, "Ge160–Cl162": 4.09, "Ge12–H159": 3.72}}, {"state": "the surface after the step", "is": "a minimum", "bonded_neighbours_Å": {"Ge12": "Ge24 2.53, Ge28 2.53, Ge11 2.57", "Ge160": "Cl163 2.17, Cl161 2.17, Ge11 2.50"}, "loewdin_charges_e": {"Ge12": -0.09, "Ge160": 0.64, "mean of all atoms": 0.03}, "gap_eV": {"r²SCAN+rVV10": 0.78, "HSE06-D3(BJ)": 1.13}, "band_edges_from_the_vacuum_eV": {"r²SCAN+rVV10": {"highest_filled": -5.1, "lowest_empty": -4.33}, "HSE06-D3(BJ)": {"highest_filled": -5.25, "lowest_empty": -4.12}}, "dipole_e_Å": 0.12}, {"state": "the leaving gas", "is": "a molecule of HCl", "lengths_Å": {"Cl162–H159": 1.28}, "stiff_vibrations_per_cm": [2972], "bonded_neighbours_Å": {"H159": "Cl162 1.28", "Cl162": "H159 1.28"}, "loewdin_charges_e": {"H159": 0.28, "Cl162": -0.19, "mean of all atoms": 0.05}, "homo_lumo_gap_eV": {"r²SCAN+rVV10": 7.77, "HSE06-D3(BJ)": 8.29}}]}, "structures": {"about": "Positions in Å of the reacting groups and the atoms that hold them, with the vacuum along +z. The slab is periodic in its plane, so two bonded atoms may be printed a cell apart. The minima and saddles are r²SCAN+rVV10's.", "the path's start": "Ge11 8.77 8.00 15.21; Ge12 11.27 8.00 15.33; Ge24 11.89 5.99 14.07; Ge28 11.88 10.01 14.07; H159 11.73 8.00 16.80; Ge160 7.59 7.98 17.34; Cl161 6.23 6.28 17.45; Cl162 8.76 7.92 19.14; Cl163 6.28 9.70 17.52", "the surface after the step": "Ge11 9.03 8.00 15.08; Ge12 11.51 8.00 15.77; Ge24 11.89 6.11 14.13; Ge28 11.89 9.89 14.13; Ge160 7.39 8.00 16.95; Cl161 6.12 6.31 17.42; Cl163 6.13 9.70 17.45"}, "notes_on_the_results": {"doubts": ["On this path the group's Ge atom doesn't bond to the site that has lost its H. So the path's reaction energy, and any reverse barrier, are those of a form that lies well above the lowest product.", "This path's product lies 0.8 eV above the lowest that was found in r²SCAN+rVV10, so the rise to it is this path's alone, and the step's may be far lower."]}, "run_times": ["relaxations with the learned potential PET-MAD and D3(BJ) (163 atoms): 52 s on 8 vCPUs (AMD EPYC).", "search for the step's paths with the learned potential PET-MAD and D3(BJ) (163 atoms): 4,229 s on 16 vCPUs (AMD EPYC).", "r²SCAN+rVV10 relaxation in our DFT code, with the learned potential PET-MAD choosing the steps, 5 runs (161 to 163 atoms): 128 to 2,025 s each on 16 vCPUs (AMD EPYC, Intel Xeon).", "r²SCAN+rVV10 single point in our DFT code, with a search for lower electronic states, 8 runs (161 to 163 atoms): 305 to 1,764 s each on 16 vCPUs (AMD EPYC, AMD EPYC 9755, Intel Xeon).", "r²SCAN+rVV10 search for saddles and their ends in our DFT code, with the learned potential PET-MAD choosing the steps (163 atoms): 51,314 s on 16 vCPUs (Intel Xeon).", "r²SCAN+rVV10 relaxation of a molecule in our DFT code, with the learned potential PET-MAD choosing the steps (2 atoms): 28 s on 8 vCPUs (Intel Xeon).", "r²SCAN+rVV10 single point of a molecule in our DFT code, with a search for lower electronic states, 2 runs (2 atoms): 24 to 36 s each on 8 vCPUs (AMD EPYC 9755, Intel Xeon).", "rev-vdW-DF2 single point of a molecule in our DFT code, with a search for lower electronic states (2 atoms): 24 s on 8 vCPUs (Intel Xeon).", "RPBE single point of a molecule in our DFT code, with a search for lower electronic states (2 atoms): 6 s on 8 vCPUs (AMD EPYC).", "HSE06-D3(BJ) single point of a molecule in our DFT code, with a search for lower electronic states (2 atoms): 14 s on 8 vCPUs (AMD EPYC).", "rev-vdW-DF2 single point in our DFT code, with a search for lower electronic states, 3 runs (161 to 163 atoms): 321 to 511 s each on 16 vCPUs (AMD EPYC 9755, Intel Xeon).", "RPBE single point in our DFT code, with a search for lower electronic states, 3 runs (161 to 163 atoms): 193 to 472 s each on 16 vCPUs (Intel Xeon).", "HSE06-D3(BJ) single point in our DFT code, with a search for lower electronic states, 3 runs (161 to 163 atoms): 39 to 41 s each on one H100.", "r²SCAN+rVV10 single point in our DFT code, with a search for lower electronic states, 3 runs (161 to 163 atoms): 339 to 537 s each on 60 vCPUs (AMD EPYC).", "r²SCAN+rVV10 force constants by finite differences in our DFT code, 2 runs (161 to 163 atoms): 1,052 to 2,172 s each on 16 vCPUs (AMD EPYC, Intel Xeon).", "r²SCAN+rVV10 force constants by finite differences in our DFT code (2 atoms): 58 s on 8 vCPUs (Intel Xeon).", "search for the lowest product with the learned potential PET-MAD and D3(BJ) (163 atoms): 352 s on 16 vCPUs (AMD EPYC).", "ωB97M-V single point in our DFT code, with a search for lower electronic states (161 atoms): 120 s on one H100.", "single points of a molecule or a capped cluster in HSE06-D3(BJ), ωB97M-V, r²SCAN+rVV10, in a triple-zeta basis, in our DFT code, 3 runs (2 to 17 atoms): 6 to 35 s each on 8 vCPUs (AMD EPYC).", "CCSD(T) of a molecule or a capped cluster in a triple-zeta basis, with MP2 in a quadruple-zeta one, in our DFT code, 2 runs (15 to 17 atoms): 65 to 114 s each on 32 vCPUs (AMD EPYC 9755, Intel Xeon).", "CCSD(T) of a molecule or a capped cluster in a triple-zeta basis, with MP2 in a quadruple-zeta one, in our DFT code (2 atoms): 7 s on 8 vCPUs (AMD EPYC)."]}